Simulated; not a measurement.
{"formula": "CsSeH", "space_group": "P2_1/m", "property": "band gap", "method": {"name": "HSE06, without phonons or spin–orbit coupling, but for the values that name the coupling", "program": "dft", "known_error": "In our tests on 150 semiconductors to which it gave 1 to 4 eV, HSE06 missed the measured gap by 0.3 eV on average, and was up to about 1 eV too narrow in ionic ones."}, "notes": ["Coordinates of k are in the reciprocal axes of the conventional cell."], "caution": "The crystal's structure or ground state is in some doubt; see the notes after the results.", "structure": {"cell": {"a": 4.028, "b": 6.455, "c": 6.532, "beta": 90.85}, "sites": [["Cs", "2e", 0.4915, 0.25, 0.258], ["H", "2e", 0.6615, 0.25, 0.7914], ["Se", "2e", 0.0193, 0.25, 0.7489]], "relaxed_in": "r²SCAN+rVV10", "starting_structure": "a calculated one from the Alexandria database"}, "values": {"band_gap_eV": 3.41, "gap_type": "indirect", "valence_top_at": "zone-boundary point k = (0.5, 0.5, −0.5)", "conduction_bottom_at": "Γ", "least_direct_gap_eV": 3.55, "least_direct_gap_at": "Γ", "band_gap_with_spin_orbit_eV": 3.39}, "ground_state": {"method": "r²SCAN+rVV10", "program": "dft", "energy_above_hull_meV_per_atom": 23, "band_gap_eV": 2.75, "magnetic_order": "none"}, "notes_on_the_results": {"notes": ["The gap with spin–orbit coupling is HSE06's, less the 0.02 eV that the coupling takes from the gap in r²SCAN on this structure.", "The remaining notes are on the crystal's structure and ground state.", "The crystal's relaxation moved far from the starting structure.", "The crystal lies 23 meV per atom above another structure of this formula, one built by analogy with a form of CsHS, in space group I4/m."]}, "run_times": {"this_property": ["HSE06 single point with band energies (6 atoms, 54 k-points, bands at 6 k-points): 6 s on 16 vCPUs (AMD EPYC).", "r²SCAN single point, 2 runs (6 atoms): 3 s (54 k-points) and 12 s (224 k-points) on 4 vCPUs.", "r²SCAN single point with band energies, 2 runs (6 atoms, 54 k-points): 7 s (bands at 25 k-points) and 15 s (bands at 130 k-points) on 4 vCPUs (Intel Xeon).", "r²SCAN+SOC single point with band energies (6 atoms, 54 k-points, with a search for the band edges over many further k-points): 9 s on 16 vCPUs (Intel Xeon).", "Together these used 6.5 vCPU-minutes.", "Of these, the runs added for a study of the band edges with spin–orbit coupling (methods run: r²SCAN, r²SCAN+SOC) used 4.9 vCPU-minutes.", "A calculation may also rest on runs that weren't added for it."]}}